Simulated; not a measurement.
{"material": "amorphous SiO₂/largely crystalline HfO₂ with an oxide layer of 50% Ga and 50% Ti", "family": "dipole layers between amorphous silica and largely crystalline hafnia", "design": {"dopant": "Ga", "codopant": "Ti", "share": 50}, "added_cations_1e14_per_cm2": {"Ga": 3.63, "Ti": 3.63}, "method": "Learned potentials made this structure. NEP89 quenched the two films, and PET-MAD relaxed them, and then, with every mass set to 25 u, melted the middle of the stack at 5000 K, held it at 3200 K for 4.5 ps, cooled it to 1400 K in 9 ps and then to 100 K, and relaxed it. r²SCAN at 500 eV (PAW, Γ point, dipole correction) then relaxed it for up to 12 steps, towards 0.12 eV/Å. Atoms tagged 0 stayed where the potentials put them, and those tagged 2 moved as one body. The undoped stacks' and crystalline oxides' values were calculated beforehand in the DFT code, with the same PAW files. A threshold shift is the vacuum step of a blank, which is the same stack with a layer of HfO₂, less this stack's.", "check_against_measurements": "This method missed its check: for six elements, differences between mean shifts were 0.32 V off, where 0.25 was allowed and predicting no change gives 0.44. That supports a large change's direction, and not its size. The other quantities are unchecked. No measured shift was compared for Ga. Measured with Ti alone, in other stacks: about +0.25 V for 1 nm of its oxide (Maeng et al., Applied Physics Letters 96, 082905, 2010).", "limits": "There is no silicon channel, gate metal or fixed charge, and the layer was put at the interface by hand. The potentials have no explicit long-range electrostatics. PET-MAD's energies favour large dipoles more than r²SCAN's do, so it probably exaggerates differences between layers. The slab's free faces can set its gap. The melt's height is fixed by an assumed volume for each oxide, which the added thickness mostly repeats.", "note": "This is one small glass. Its step scatters from glass to glass by 0.6 to 1.2 V, depending on the layer, so only the mean of many is a prediction. A state's shares are as the DFT code divides it among the atoms, and another division would give other shares.", "zero_of_the_shifts": "The blank only adds HfO₂ to HfO₂, which should shift nothing, yet its vacuum step lies 0.26 ± 0.05 V from that of the stack with no layer, for an unknown cause. So the zero of these shifts is unsure by about that much, and those from the blank were mostly more negative than the measured ones.", "threshold_shift_of_all_cells_V": {"mean": 0.102, "standard_error": 0.063, "cells": 127, "mean_from_the_stack_with_no_layer": 0.364}, "r2SCAN": {"vacuum_step_hafnia_less_silica_eV": -0.931, "slab_gap_eV": 2.924, "highest_filled_state_shares": {"O": 0.95, "Si": 0.0, "Hf": 0.05, "Ga": 0.0, "Ti": 0.0}, "lowest_empty_state_shares": {"O": 0.2, "Si": 0.01, "Hf": 0.02, "Ga": 0.0, "Ti": 0.76}, "threshold_shift_V": -0.628, "largest_force_left_eV_per_angstrom": 0.115, "dopants": {"Ga": {"effective_coordination_number": 4.13, "oxygen_bond_angstrom": 1.868, "share_of_its_oxygens_on_Si": 0.41, "share_of_its_oxygens_on_Hf": 0.65}, "Ti": {"effective_coordination_number": 4.28, "oxygen_bond_angstrom": 1.848, "share_of_its_oxygens_on_Si": 0.29, "share_of_its_oxygens_on_Hf": 0.76}}, "Si_O_Si_bridges": 41, "oxygens_on_one_Si": 14, "O_O_bonds": 0}, "structure_from_the_learned_potentials": {"cell_angstrom": [10.5, 10.5, 28.0], "elements": "O O Si O O O O Si Si O O Si O O O Si O O Si Si Si O O Si O O O Si O O Si Si O O O O O Si Si O O O Si Si O O Si O O Si O O O O O O O O O Si O Si Si O O O O Si Si O O Si O Hf O Hf O Hf Hf O O Hf Hf O O O O Hf O O O O O O O Hf O Hf O Hf O Hf O O Hf O O Hf O O O Hf O Hf O O O O O Hf O O O Hf O O O O Hf Hf O Hf Hf Hf O O O Hf O O O O O Hf Ga O O Ti Ga O Ti O O Ga O O Ga Ti O O O Ti O O O O", "tags": "0111010001010011100100100000110011000100101011101110101000011010111101111122111211212222112221121111121221112222222211111211121212211212222112221111111111111111111111", "positions_angstrom": [[2.293, 9.936, 7.012], [7.864, 0.621, 9.813], [2.901, 6.196, 12.022], [2.919, 5.601, 10.531], [10.026, 10.475, 7.217], [9.347, 7.866, 11.748], [7.614, 9.796, 5.908], [3.198, 8.731, 6.418], [0.568, 2.601, 8.485], [1.268, 6.089, 14.903], [9.346, 1.275, 5.12], [4.338, 10.419, 11.654], [1.461, 1.271, 8.493], [9.196, 4.045, 5.252], [7.137, 4.387, 12.98], [6.632, 6.599, 9.51], [9.538, 7.232, 14.226], [6.15, 9.936, 8.064], [1.002, 10.329, 7.911], [7.587, 4.508, 11.441], [3.392, 6.002, 7.294], [3.493, 7.612, 7.57], [7.937, 5.612, 15.202], [0.441, 7.893, 5.617], [5.853, 1.203, 6.102], [0.282, 7.858, 7.259], [1.754, 5.787, 7.36], [6.083, 5.442, 6.559], [8.194, 7.061, 9.521], [5.366, 0.243, 10.471], [0.398, 6.431, 8.069], [9.341, 2.633, 6.041], [6.5, 5.34, 10.562], [3.433, 3.089, 10.518], [2.081, 8.043, 5.345], [0.166, 2.857, 6.943], [4.703, 9.292, 5.936], [2.931, 4.298, 9.56], [6.062, 10.117, 6.447], [10.09, 9.16, 5.036], [2.939, 5.102, 13.248], [6.029, 2.026, 8.563], [2.648, 2.17, 11.612], [9.2, 10.286, 5.812], [0.954, 9.547, 9.407], [1.447, 3.837, 9.078], [1.529, 10.027, 10.865], [9.614, 5.577, 7.473], [9.302, 1.391, 11.923], [6.764, 4.794, 14.501], [9.794, 2.405, 9.452], [6.267, 6.156, 8.002], [1.492, 6.959, 12.228], [4.55, 5.86, 6.092], [3.092, 9.549, 11.066], [10.116, 6.56, 5.105], [7.469, 5.895, 5.786], [5.995, 3.833, 6.563], [8.076, 2.392, 7.02], [6.349, 0.563, 9.238], [4.092, 7.121, 12.516], [9.087, 5.544, 5.897], [8.711, 1.835, 10.51], [3.85, 4.76, 8.263], [0.686, 9.631, 12.214], [1.606, 1.15, 10.943], [5.75, 7.778, 10.168], [9.365, 6.714, 10.575], [6.465, 2.39, 7.045], [7.678, 3.047, 10.806], [0.226, 6.602, 9.667], [8.541, 8.024, 13.166], [6.904, 6.498, 18.083], [9.763, 5.571, 15.863], [4.773, 0.365, 20.955], [8.265, 1.627, 22.534], [0.15, 1.0, 14.705], [2.846, 3.281, 17.496], [1.182, 0.501, 18.801], [6.511, 2.778, 22.962], [3.676, 7.789, 15.735], [6.394, 8.36, 17.662], [10.011, 4.212, 21.431], [10.076, 9.753, 19.358], [4.772, 5.615, 20.949], [10.018, 0.336, 22.908], [1.261, 0.37, 20.95], [4.767, 6.874, 22.531], [1.262, 8.975, 14.747], [6.487, 8.561, 15.605], [10.02, 8.028, 22.96], [8.268, 8.343, 21.147], [4.77, 8.342, 21.142], [6.475, 4.292, 19.287], [8.33, 1.332, 16.086], [4.766, 1.627, 22.534], [1.43, 1.69, 16.834], [4.908, 5.513, 18.823], [6.505, 9.608, 19.302], [8.367, 0.277, 18.798], [8.787, 3.971, 17.056], [1.262, 1.627, 22.532], [10.367, 3.817, 14.887], [1.262, 3.094, 21.141], [1.264, 6.878, 22.527], [3.026, 9.696, 19.296], [2.907, 1.708, 18.927], [9.984, 2.437, 16.457], [6.521, 0.336, 22.905], [4.765, 3.089, 21.139], [3.014, 5.585, 22.893], [10.018, 9.464, 21.434], [8.26, 5.62, 20.95], [3.013, 4.208, 21.428], [8.262, 3.093, 21.143], [1.256, 5.618, 20.947], [8.634, 9.595, 13.788], [3.21, 4.373, 19.246], [1.716, 2.913, 12.698], [3.653, 5.784, 15.215], [4.613, 2.1, 17.118], [3.015, 8.025, 22.959], [1.067, 4.265, 17.328], [4.701, 0.674, 18.747], [6.682, 1.428, 18.252], [6.516, 5.585, 22.907], [10.021, 4.436, 19.432], [6.515, 8.026, 22.964], [4.767, 9.497, 14.989], [6.52, 9.46, 21.436], [8.273, 0.369, 20.952], [2.98, 8.338, 17.737], [8.288, 5.113, 18.673], [6.514, 4.212, 21.433], [7.068, 7.493, 12.983], [10.012, 2.779, 22.96], [3.015, 0.336, 22.901], [8.266, 6.875, 22.535], [3.014, 2.776, 22.959], [4.653, 7.468, 18.497], [9.709, 6.342, 17.686], [1.267, 8.344, 21.137], [10.011, 5.586, 22.903], [3.018, 9.46, 21.434], [10.056, 0.303, 13.091], [3.82, 1.295, 12.322], [1.932, 6.881, 18.309], [6.345, 1.99, 16.387], [7.792, 10.071, 15.492], [3.25, 0.29, 15.001], [1.593, 0.147, 15.574], [6.459, 3.453, 15.381], [9.027, 5.302, 11.325], [0.844, 5.528, 18.734], [9.896, 1.587, 18.374], [5.087, 9.532, 12.83], [5.622, 7.838, 11.964], [0.832, 7.583, 13.801], [4.149, 5.004, 16.996], [6.109, 0.557, 15.215], [2.772, 3.718, 15.337], [1.567, 4.034, 14.094], [1.49, 9.715, 17.224], [4.711, 9.763, 17.232], [5.417, 5.668, 14.524], [8.157, 9.457, 17.265]]}, "structure_after_r2SCAN": {"cell_angstrom": [10.5, 10.5, 28.0], "elements": "O O Si O O O O Si Si O O Si O O O Si O O Si Si Si O O Si O O O Si O O Si Si O O O O O Si Si O O O Si Si O O Si O O Si O O O O O O O O O Si O Si Si O O O O Si Si O O Si O Hf O Hf O Hf Hf O O Hf Hf O O O O Hf O O O O O O O Hf O Hf O Hf O Hf O O Hf O O Hf O O O Hf O Hf O O O O O Hf O O O Hf O O O O Hf Hf O Hf Hf Hf O O O Hf O O O O O Hf Ga O O Ti Ga O Ti O O Ga O O Ga Ti O O O Ti O O O O", "tags": "0111010001010011100100100000110011000100101011101110101000011010111101111122111211212222112221121111121221112222222211111211121212211212222112221111111111111111111111", "positions_angstrom": [[2.293, 9.936, 7.012], [7.884, 0.584, 9.777], [2.985, 6.174, 11.965], [2.98, 5.576, 10.484], [10.026, 10.475, 7.217], [9.437, 7.786, 11.714], [7.614, 9.796, 5.908], [3.198, 8.731, 6.418], [0.568, 2.601, 8.485], [1.33, 5.992, 14.78], [9.346, 1.275, 5.12], [4.36, 10.39, 11.615], [1.461, 1.271, 8.493], [9.196, 4.045, 5.252], [7.237, 4.278, 12.908], [6.653, 6.607, 9.494], [9.597, 7.23, 14.198], [6.15, 9.936, 8.064], [1.002, 10.329, 7.911], [7.608, 4.465, 11.365], [3.392, 6.002, 7.294], [3.493, 7.612, 7.57], [8.059, 5.529, 15.101], [0.441, 7.893, 5.617], [5.853, 1.203, 6.102], [0.282, 7.858, 7.259], [1.754, 5.787, 7.36], [6.083, 5.442, 6.559], [8.216, 7.065, 9.498], [5.375, 0.25, 10.441], [0.398, 6.431, 8.069], [9.341, 2.633, 6.041], [6.516, 5.357, 10.553], [3.471, 3.032, 10.44], [2.081, 8.043, 5.345], [0.166, 2.857, 6.943], [4.703, 9.292, 5.936], [2.944, 4.267, 9.537], [6.062, 10.117, 6.447], [10.09, 9.16, 5.036], [3.028, 5.041, 13.142], [6.029, 2.026, 8.563], [2.681, 2.124, 11.534], [9.2, 10.286, 5.812], [0.978, 9.509, 9.369], [1.445, 3.833, 9.084], [1.568, 9.974, 10.819], [9.614, 5.577, 7.473], [9.288, 1.414, 11.892], [6.882, 4.708, 14.42], [9.793, 2.4, 9.433], [6.267, 6.156, 8.002], [1.582, 6.946, 12.141], [4.55, 5.86, 6.092], [3.124, 9.499, 11.036], [10.116, 6.56, 5.105], [7.469, 5.895, 5.786], [5.995, 3.833, 6.563], [8.076, 2.392, 7.02], [6.362, 0.564, 9.224], [4.175, 7.082, 12.489], [9.087, 5.544, 5.897], [8.702, 1.82, 10.468], [3.85, 4.76, 8.263], [0.69, 9.586, 12.131], [1.637, 1.093, 10.895], [5.766, 7.794, 10.116], [9.387, 6.667, 10.531], [6.465, 2.39, 7.045], [7.643, 3.02, 10.692], [0.262, 6.581, 9.658], [8.602, 7.969, 13.107], [7.038, 6.356, 17.951], [9.889, 5.467, 15.767], [4.936, 0.178, 20.759], [8.428, 1.44, 22.338], [0.248, 0.912, 14.579], [2.977, 3.155, 17.324], [1.316, 0.369, 18.628], [6.674, 2.591, 22.767], [3.776, 7.677, 15.581], [6.525, 8.206, 17.489], [10.175, 4.026, 21.236], [10.227, 9.594, 19.161], [4.936, 5.428, 20.754], [10.182, 0.15, 22.712], [1.425, 0.183, 20.755], [4.93, 6.688, 22.335], [1.434, 8.89, 14.591], [6.587, 8.452, 15.435], [10.184, 7.841, 22.765], [8.432, 8.156, 20.952], [4.933, 8.155, 20.947], [6.626, 4.119, 19.094], [8.439, 1.229, 15.949], [4.929, 1.44, 22.338], [1.558, 1.592, 16.676], [5.072, 5.366, 18.637], [6.688, 9.416, 19.119], [8.514, 0.109, 18.613], [8.926, 3.858, 16.911], [1.426, 1.441, 22.337], [10.46, 3.72, 14.758], [1.425, 2.907, 20.946], [1.428, 6.691, 22.332], [3.181, 9.543, 19.119], [3.035, 1.565, 18.766], [10.099, 2.315, 16.301], [6.685, 0.15, 22.71], [4.928, 2.902, 20.943], [3.178, 5.398, 22.698], [10.181, 9.278, 21.239], [8.424, 5.434, 20.755], [3.177, 4.021, 21.233], [8.426, 2.906, 20.948], [1.42, 5.431, 20.752], [8.678, 9.557, 13.654], [3.366, 4.222, 19.065], [1.715, 2.917, 12.547], [3.779, 5.682, 15.072], [4.738, 1.976, 16.983], [3.179, 7.838, 22.764], [1.209, 4.173, 17.143], [4.814, 0.533, 18.589], [6.8, 1.262, 18.109], [6.679, 5.398, 22.711], [10.179, 4.244, 19.246], [6.679, 7.84, 22.769], [4.857, 9.398, 14.888], [6.684, 9.273, 21.241], [8.436, 0.183, 20.757], [3.104, 8.192, 17.571], [8.432, 4.98, 18.54], [6.677, 4.025, 21.238], [7.147, 7.413, 12.881], [10.176, 2.592, 22.765], [3.179, 0.149, 22.706], [8.43, 6.688, 22.339], [3.178, 2.59, 22.763], [4.787, 7.314, 18.288], [9.837, 6.234, 17.585], [1.431, 8.158, 20.941], [10.175, 5.399, 22.708], [3.182, 9.274, 21.238], [10.081, 0.275, 12.98], [3.828, 1.258, 12.286], [2.06, 6.742, 18.14], [6.462, 1.885, 16.27], [7.873, 9.984, 15.353], [3.38, 0.234, 14.876], [1.724, 0.063, 15.42], [6.564, 3.374, 15.296], [9.056, 5.234, 11.225], [0.989, 5.381, 18.589], [10.03, 1.432, 18.201], [5.15, 9.498, 12.751], [5.688, 7.817, 11.911], [0.89, 7.503, 13.713], [4.284, 4.865, 16.824], [6.209, 0.463, 15.094], [2.895, 3.598, 15.171], [1.646, 3.97, 13.991], [1.651, 9.609, 17.051], [4.84, 9.626, 17.073], [5.541, 5.591, 14.404], [8.3, 9.314, 17.072]]}, "run_times": ["melt and quench of 2 cells with the learned potential PET-MAD, 64 runs (166 atoms): 3,446 to 5,649 s each on 4 vCPUs (AMD EPYC).", "r²SCAN relaxation, 128 runs (166 atoms): 92 to 744 s each on 16 vCPUs (AMD EPYC, Intel Xeon).", "HSE06 single point, 4 runs (166 atoms): 446 to 1,304 s each on 16 vCPUs (AMD EPYC, Intel Xeon)."]}